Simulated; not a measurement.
{"material": "amorphous SiO₂/largely crystalline HfO₂ with an oxide layer of 75% Rb and 25% U", "family": "dipole layers between amorphous silica and largely crystalline hafnia", "design": {"dopant": "Rb", "codopant": "U", "share": 25}, "added_cations_1e14_per_cm2": {"Rb": 5.44, "U": 1.81}, "method": "Learned potentials made this structure. NEP89 quenched the two films, and PET-MAD relaxed them, and then, with every mass set to 25 u, melted the middle of the stack at 5000 K, held it at 3200 K for 4.5 ps, cooled it to 1400 K in 9 ps and then to 100 K, and relaxed it. r²SCAN at 500 eV (PAW, Γ point, dipole correction) then relaxed it for up to 12 steps, towards 0.12 eV/Å. Atoms tagged 0 stayed where the potentials put them, and those tagged 2 moved as one body. The undoped stacks' and crystalline oxides' values were calculated beforehand in the DFT code, with the same PAW files. A threshold shift is the vacuum step of a blank, which is the same stack with a layer of HfO₂, less this stack's.", "check_against_measurements": "This method missed its check: for six elements, differences between mean shifts were 0.32 V off, where 0.25 was allowed and predicting no change gives 0.44. That supports a large change's direction, and not its size. The other quantities are unchecked. No measured shift was compared for Rb. No measured shift was compared for U.", "limits": "There is no silicon channel, gate metal or fixed charge, and the layer was put at the interface by hand. The potentials have no explicit long-range electrostatics. PET-MAD's energies favour large dipoles more than r²SCAN's do, so it probably exaggerates differences between layers. The slab's free faces can set its gap. The melt's height is fixed by an assumed volume for each oxide, which the added thickness mostly repeats.", "note": "This is one small glass. Its step scatters from glass to glass by 0.6 to 1.2 V, depending on the layer, so only the mean of many is a prediction. A state's shares are as the DFT code divides it among the atoms, and another division would give other shares.", "zero_of_the_shifts": "The blank only adds HfO₂ to HfO₂, which should shift nothing, yet its vacuum step lies 0.26 ± 0.05 V from that of the stack with no layer, for an unknown cause. So the zero of these shifts is unsure by about that much, and those from the blank were mostly more negative than the measured ones.", "threshold_shift_of_all_cells_V": {"mean": -1.321, "standard_error": 0.109, "cells": 113, "mean_from_the_stack_with_no_layer": -1.048}, "r2SCAN": {"vacuum_step_hafnia_less_silica_eV": 0.733, "slab_gap_eV": 0.781, "highest_filled_state_shares": {"Si": 0.0, "O": 0.95, "Hf": 0.05, "Rb": 0.0, "U": 0.0}, "lowest_empty_state_shares": {"Si": 0.0, "O": 0.09, "Hf": 0.0, "Rb": 0.0, "U": 0.91}, "threshold_shift_V": -1.999, "largest_force_left_eV_per_angstrom": 0.106, "dopants": {"Rb": {"effective_coordination_number": 6.25, "oxygen_bond_angstrom": 2.99, "share_of_its_oxygens_on_Si": 0.57, "share_of_its_oxygens_on_Hf": 0.43}, "U": {"effective_coordination_number": 5.36, "oxygen_bond_angstrom": 2.085, "share_of_its_oxygens_on_Si": 0.62, "share_of_its_oxygens_on_Hf": 0.31}}, "Si_O_Si_bridges": 42, "oxygens_on_one_Si": 11, "O_O_bonds": 0}, "structure_from_the_learned_potentials": {"cell_angstrom": [10.5, 10.5, 30.0], "elements": "Si O Si O O O O O O Si O O Si O O O Si O O O Si O O O Si O O O O O Si O Si Si Si Si Si Si O O O O O Si Si O O O Si O O Si O Si Si O O Si O Si O O O O Si O O O O O Si O O O O Hf O O O O Hf O O Hf O Hf Hf O O O O O Hf O Hf O Hf O Hf Hf Hf O Hf O Hf O Hf O Hf O O Hf O O Hf O Hf O O O O O O Hf Hf Hf Hf O O O O Hf O O O O O O O O O Hf O O O O O Rb Rb U U O O Rb O O O Rb O Rb Rb", "tags": "11010110011110111000000011111010111100011100100100101001100110111001000112222112122212121111211211121212221122211211221112111221122222221111221211111111111111111", "positions_angstrom": [[9.887, 5.616, 14.091], [9.212, 4.136, 13.953], [9.562, 9.841, 6.622], [0.381, 9.518, 12.469], [8.583, 8.67, 6.014], [8.881, 6.474, 15.022], [0.916, 3.192, 12.524], [3.155, 3.699, 8.177], [9.185, 4.072, 5.917], [2.28, 6.497, 10.743], [4.08, 8.943, 10.136], [1.472, 10.138, 10.093], [8.182, 8.036, 9.725], [2.905, 9.26, 7.91], [1.616, 0.516, 14.608], [5.423, 3.538, 9.8], [2.572, 9.084, 9.494], [1.441, 1.63, 7.612], [7.373, 2.01, 6.096], [2.531, 6.176, 7.627], [7.741, 3.559, 6.548], [5.068, 5.57, 7.906], [2.299, 7.861, 5.686], [6.284, 1.317, 8.368], [1.496, 9.714, 13.741], [1.292, 2.888, 9.894], [9.371, 9.108, 10.17], [5.198, 2.382, 12.158], [5.789, 0.023, 11.267], [8.574, 0.166, 7.639], [5.448, 8.982, 11.032], [7.752, 3.458, 8.204], [3.673, 7.934, 13.048], [6.689, 2.679, 9.214], [4.9, 3.828, 11.386], [6.424, 1.403, 11.785], [7.122, 0.737, 7.112], [2.515, 6.272, 6.009], [0.587, 4.054, 7.632], [2.929, 9.367, 13.002], [7.342, 2.092, 10.593], [3.478, 5.753, 9.973], [2.121, 0.061, 5.708], [1.067, 1.28, 6.044], [9.698, 5.614, 11.127], [4.037, 5.784, 5.532], [10.129, 0.573, 5.709], [1.755, 7.7, 9.842], [3.575, 5.255, 8.461], [0.416, 9.106, 7.134], [5.486, 5.038, 12.15], [7.108, 8.424, 6.713], [9.923, 1.018, 11.173], [5.492, 5.781, 6.346], [1.964, 9.177, 6.583], [6.876, 8.276, 10.663], [5.14, 8.203, 12.414], [1.657, 3.068, 8.349], [7.347, 8.009, 8.272], [1.653, 3.688, 11.226], [8.94, 6.588, 10.067], [6.373, 9.893, 6.553], [1.016, 5.347, 10.845], [3.218, 3.758, 11.473], [0.048, 10.045, 10.946], [0.985, 2.749, 5.334], [1.237, 5.369, 5.461], [7.457, 1.238, 12.985], [6.233, 7.219, 6.08], [6.572, 4.59, 6.02], [0.334, 4.105, 6.032], [9.209, 4.102, 11.161], [0.363, 7.046, 17.181], [2.282, 8.157, 22.845], [0.52, 3.224, 24.66], [4.031, 7.043, 23.132], [5.777, 5.637, 22.646], [2.17, 1.373, 19.024], [4.151, 9.699, 20.604], [7.536, 0.417, 24.597], [4.053, 8.001, 19.362], [4.027, 3.228, 24.658], [0.526, 0.414, 24.603], [4.025, 1.792, 23.134], [2.599, 6.537, 18.722], [0.531, 7.04, 23.138], [9.5, 5.141, 20.651], [7.523, 3.226, 24.656], [7.566, 1.659, 21.012], [0.519, 3.99, 20.277], [7.518, 4.32, 20.152], [7.801, 7.662, 17.396], [9.274, 4.376, 24.233], [7.674, 9.695, 20.665], [5.752, 5.495, 20.58], [2.27, 0.38, 22.648], [7.807, 8.12, 19.386], [5.709, 3.766, 17.574], [5.931, 0.205, 20.412], [2.273, 4.375, 24.233], [2.368, 0.189, 20.569], [5.775, 2.908, 22.838], [8.963, 6.162, 17.045], [4.024, 5.667, 24.6], [0.521, 1.79, 23.131], [4.038, 8.475, 24.66], [7.305, 2.958, 18.638], [0.375, 6.74, 21.011], [5.776, 4.377, 24.227], [7.531, 8.476, 24.658], [5.782, 8.16, 22.837], [4.127, 4.87, 18.009], [3.43, 5.386, 16.168], [9.274, 5.636, 22.652], [0.78, 7.472, 19.211], [9.324, 6.395, 19.098], [9.284, 9.628, 24.229], [9.285, 8.158, 22.845], [8.886, 1.604, 18.664], [9.718, 9.107, 19.326], [5.916, 8.969, 19.055], [0.536, 8.473, 24.666], [3.157, 8.347, 16.924], [2.401, 3.151, 19.992], [9.197, 0.557, 20.352], [7.527, 1.792, 23.127], [5.784, 9.625, 24.228], [7.429, 6.841, 20.943], [0.527, 1.222, 21.025], [5.779, 0.383, 22.646], [7.522, 5.669, 24.605], [7.531, 7.043, 23.132], [4.028, 0.417, 24.602], [2.272, 2.904, 22.848], [9.28, 0.383, 22.642], [2.268, 5.632, 22.65], [8.452, 4.279, 17.404], [5.38, 6.38, 18.788], [4.308, 6.968, 21.027], [4.202, 4.283, 20.078], [0.525, 5.665, 24.61], [2.283, 9.626, 24.234], [5.999, 1.399, 18.867], [9.274, 2.91, 22.84], [9.809, 6.324, 12.576], [0.878, 5.583, 14.755], [2.554, 3.684, 18.12], [6.093, 5.304, 14.725], [2.977, 2.881, 14.289], [2.218, 7.005, 15.897], [9.348, 2.445, 12.658], [2.738, 6.888, 12.2], [1.148, 8.431, 14.736], [9.927, 9.953, 16.554], [9.698, 1.457, 14.163], [3.852, 7.304, 14.485], [3.734, 1.752, 21.027], [4.005, 0.657, 17.053], [2.058, 8.955, 19.53], [8.126, 8.805, 13.42], [0.281, 2.776, 16.852]]}, "structure_after_r2SCAN": {"cell_angstrom": [10.5, 10.5, 30.0], "elements": "Si O Si O O O O O O Si O O Si O O O Si O O O Si O O O Si O O O O O Si O Si Si Si Si Si Si O O O O O Si Si O O O Si O O Si O Si Si O O Si O Si O O O O Si O O O O O Si O O O O Hf O O O O Hf O O Hf O Hf Hf O O O O O Hf O Hf O Hf O Hf Hf Hf O Hf O Hf O Hf O Hf O O Hf O O Hf O Hf O O O O O O Hf Hf Hf Hf O O O O Hf O O O O O O O O O Hf O O O O O Rb Rb U U O O Rb O O O Rb O Rb Rb", "tags": "11010110011110111000000011111010111100011100100100101001100110111001000112222112122212121111211211121212221122211211221112111221122222221111221211111111111111111", "positions_angstrom": [[9.611, 5.537, 14.009], [9.055, 4.005, 13.825], [9.562, 9.841, 6.622], [0.246, 9.479, 12.428], [8.583, 8.67, 6.014], [8.486, 6.305, 14.85], [0.815, 3.148, 12.481], [3.155, 3.699, 8.177], [9.185, 4.072, 5.917], [2.246, 6.454, 10.746], [4.042, 8.903, 10.172], [1.407, 10.076, 10.066], [8.112, 7.964, 9.745], [2.905, 9.26, 7.91], [1.467, 0.434, 14.606], [5.394, 3.523, 9.776], [2.546, 9.046, 9.5], [1.441, 1.63, 7.612], [7.373, 2.01, 6.096], [2.531, 6.176, 7.627], [7.741, 3.559, 6.548], [5.068, 5.57, 7.906], [2.299, 7.861, 5.686], [6.284, 1.317, 8.368], [1.319, 9.634, 13.734], [1.288, 2.863, 9.881], [9.27, 9.063, 10.171], [4.995, 2.164, 11.974], [5.901, -0.173, 11.325], [8.574, 0.166, 7.639], [5.395, 8.824, 11.107], [7.752, 3.458, 8.204], [3.504, 7.873, 13.145], [6.674, 2.679, 9.214], [4.84, 3.706, 11.377], [6.336, 1.305, 11.759], [7.122, 0.737, 7.112], [2.515, 6.272, 6.009], [0.587, 4.054, 7.632], [2.753, 9.294, 12.991], [7.281, 2.045, 10.6], [3.468, 5.743, 9.975], [2.121, 0.061, 5.708], [1.067, 1.28, 6.044], [9.65, 5.561, 11.046], [4.037, 5.784, 5.532], [10.129, 0.573, 5.709], [1.734, 7.654, 9.831], [3.575, 5.255, 8.461], [0.416, 9.106, 7.134], [5.536, 4.801, 12.212], [7.108, 8.424, 6.713], [9.867, 0.983, 11.043], [5.492, 5.781, 6.346], [1.964, 9.177, 6.583], [6.778, 8.049, 10.682], [4.993, 8.103, 12.498], [1.657, 3.068, 8.349], [7.347, 8.009, 8.272], [1.603, 3.66, 11.225], [8.933, 6.536, 9.972], [6.373, 9.893, 6.553], [0.971, 5.309, 10.817], [3.161, 3.771, 11.479], [-0.032, 9.99, 10.905], [0.985, 2.749, 5.334], [1.237, 5.369, 5.461], [7.332, 1.298, 12.999], [6.233, 7.219, 6.08], [6.572, 4.59, 6.02], [0.334, 4.105, 6.032], [9.165, 4.048, 11.003], [-0.273, 6.901, 17.029], [1.525, 7.813, 22.678], [-0.238, 2.879, 24.493], [3.274, 6.699, 22.964], [5.019, 5.292, 22.479], [1.41, 1.008, 18.813], [3.431, 9.404, 20.383], [6.778, 0.072, 24.43], [3.368, 7.717, 19.163], [3.27, 2.883, 24.491], [-0.232, 0.07, 24.436], [3.267, 1.448, 22.966], [1.925, 6.266, 18.315], [-0.226, 6.696, 22.971], [8.763, 4.803, 20.489], [6.766, 2.882, 24.489], [6.837, 1.322, 20.857], [-0.212, 3.681, 20.043], [6.792, 3.995, 19.93], [7.063, 7.307, 17.191], [8.516, 4.032, 24.066], [6.955, 9.364, 20.465], [5.013, 5.182, 20.43], [1.512, 0.036, 22.481], [7.065, 7.786, 19.2], [5.017, 3.382, 17.299], [5.223, -0.11, 20.247], [1.516, 4.031, 24.066], [1.637, -0.134, 20.416], [5.018, 2.564, 22.671], [8.34, 5.928, 16.886], [3.266, 5.323, 24.432], [-0.236, 1.446, 22.964], [3.28, 8.131, 24.493], [6.642, 2.652, 18.418], [-0.369, 6.377, 20.849], [5.019, 4.033, 24.06], [6.773, 8.132, 24.491], [5.024, 7.816, 22.669], [3.495, 4.5, 17.836], [2.95, 5.219, 16.002], [8.517, 5.292, 22.485], [-0.001, 7.192, 19.09], [8.608, 6.072, 18.917], [8.527, 9.284, 24.062], [8.527, 7.814, 22.677], [8.217, 1.324, 18.504], [9.019, 8.75, 19.182], [5.211, 8.657, 18.876], [-0.222, 8.129, 24.498], [2.662, 8.288, 16.99], [1.66, 2.802, 19.752], [8.456, 0.251, 20.212], [6.769, 1.448, 22.96], [5.026, 9.281, 24.061], [6.69, 6.509, 20.755], [-0.207, 0.903, 20.844], [5.021, 0.039, 22.479], [6.765, 5.324, 24.438], [6.774, 6.699, 22.965], [3.27, 0.072, 24.434], [1.515, 2.56, 22.681], [8.522, 0.038, 22.474], [1.51, 5.288, 22.483], [7.755, 4.045, 17.151], [4.691, 6.039, 18.615], [3.549, 6.632, 20.824], [3.48, 3.944, 19.87], [-0.232, 5.321, 24.443], [1.525, 9.281, 24.066], [5.346, 1.101, 18.711], [8.516, 2.566, 22.672], [9.667, 6.242, 12.501], [0.563, 5.506, 14.724], [1.883, 3.35, 17.875], [5.647, 5.371, 14.834], [2.799, 2.843, 14.359], [1.782, 6.869, 15.988], [9.22, 2.408, 12.479], [2.659, 6.796, 12.224], [0.884, 8.35, 14.686], [10.317, 9.993, 16.945], [9.662, 1.365, 13.899], [3.545, 7.31, 14.615], [2.956, 1.439, 20.832], [3.496, 0.488, 16.864], [1.315, 8.61, 19.412], [8.076, 8.876, 13.675], [-0.404, 2.725, 16.535]]}, "run_times": ["melt and quench of 2 cells with the learned potential PET-MAD, 64 runs (161 atoms): 2,244 to 7,553 s each on 4 vCPUs (AMD EPYC, Intel Xeon).", "r²SCAN relaxation, 122 runs (161 atoms): 326 to 2,683 s each on 16 vCPUs (AMD EPYC, Intel Xeon).", "HSE06 single point, 2 runs (161 atoms): 611 to 837 s each on 16 vCPUs (AMD EPYC)."]}